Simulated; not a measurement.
{"formula": "CaSc2Te4", "space_group": "P2/m", "property": "Seebeck coefficient against doping and temperature", "of": {"carriers": "holes"}, "method": {"name": "Boltzmann equation at a constant relaxation time, on HSE06's bands with spin–orbit coupling, as our own script fitted them to its levels and r²SCAN's", "program": "The DFT code and BoltzTraP2 26.3.1", "known_error": "In our tests on 16 doped crystals with gaps under 1 eV in r²SCAN, it missed 66 measured coefficients by 20 μV/K in the median, and nine in ten by under 70."}, "notes": ["BoltzTraP2 interpolated the bands from 311 k-points that symmetry leaves distinct, and misses further points near the edges by about 1 meV.", "The undoped values hang on the gap, and the coefficient above all on the assumption that electrons and holes have the same relaxation time. At 300 K they hold only for a perfect crystal, since a real one's defects can outnumber so few carriers. At 300 K the coefficient can be tens of μV/K off, since the sums count no state over 18 kT from the Fermi level.", "Each mass is that of one parabolic band with as many holes and the same conductivity or Seebeck coefficient. Those are of the holes alone, and count the undoped crystal's own among them.", "The values without an axis are for grains of all orientations side by side. In so low a symmetry the axes are the conductivity's principal ones, which are found anew at each doping and temperature.", "While one sign of carrier conducts, the coefficient depends on how the relaxation time changes with energy, and not on its length. The second set of values has scattering in proportion to the density of states, which in doped crystals missed measurements by more, nearly always falling short, and sometimes had the wrong sign.", "Doping only moves the Fermi level in the static crystal's bands, which is crude at 10²¹ per cm³. Phonon drag and polarons are left out, and whether the crystal can be so doped or so heated isn't calculated.", "The remaining notes are on the crystal's structure and ground state.", "The ground state's two gaps alone don't show whether spin–orbit coupling has inverted the bands.", "With spin–orbit coupling a gap in r²SCAN+rVV10 is usually too narrow, unless the bands are inverted, so it needn't be nearer the real one than the gap without."], "caution": "Some of these results are doubtful; see the notes after them.", "values": {"net_doping_per_cm3": [1e+18, 1e+19, 1e+20, 1e+21], "seebeck_coefficient_microvolt_per_K": {"300 K": [334, 155, 56, null], "600 K": [425, 250, 114, null], "900 K": [146, 303, 163, null]}, "seebeck_coefficient_with_scattering_by_density_of_states_microvolt_per_K": {"300 K": [274, 102, 5, null], "600 K": [360, 175, 34, null], "900 K": [270, 225, 70, null]}, "seebeck_coefficient_by_axis_microvolt_per_K": {"best conducting": {"300 K": [335, 155, 53, null], "600 K": [430, 247, 108, null], "900 K": [109, 306, 156, null]}, "second": {"300 K": [334, 154, 56, null], "600 K": [422, 250, 115, null], "900 K": [247, 301, 164, null]}, "third": {"300 K": [334, 156, 71, null], "600 K": [413, 263, 134, null], "900 K": [-10, 298, 182, null]}}, "conductivity_over_relaxation_time_1e18_per_ohm_m_s": {"300 K": [0.11, 1.0, 7.2, null], "600 K": [0.092, 0.87, 6.9, null], "900 K": [0.23, 0.78, 6.4, null]}, "conductivity_over_relaxation_time_by_axis_1e18_per_ohm_m_s": {"best conducting": {"300 K": [0.15, 1.5, 10, null], "600 K": [0.13, 1.2, 9.6, null], "900 K": [0.3, 1.1, 8.7, null]}, "second": {"300 K": [0.14, 1.3, 9.0, null], "600 K": [0.12, 1.1, 8.7, null], "900 K": [0.28, 0.98, 8.1, null]}, "third": {"300 K": [0.033, 0.31, 2.4, null], "600 K": [0.03, 0.28, 2.5, null], "900 K": [0.11, 0.27, 2.4, null]}}, "undoped_seebeck_coefficient_microvolt_per_K": {"300 K": 198, "600 K": 67, "900 K": 22}, "undoped_seebeck_coefficient_with_scattering_by_density_of_states_microvolt_per_K": {"300 K": 657, "600 K": 348, "900 K": 233}, "undoped_seebeck_coefficient_by_axis_microvolt_per_K": {"best conducting": {"300 K": 74, "600 K": 0, "900 K": -21}, "second": {"300 K": 382, "600 K": 189, "900 K": 117}, "third": {"300 K": 106, "600 K": -33, "900 K": -78}}, "undoped_conductivity_over_relaxation_time_1e18_per_ohm_m_s": {"300 K": 3.4e-05, "600 K": 0.019, "900 K": 0.21}, "undoped_conductivity_over_relaxation_time_by_axis_1e18_per_ohm_m_s": {"best conducting": {"300 K": 4.7e-05, "600 K": 0.026, "900 K": 0.29}, "second": {"300 K": 4e-05, "600 K": 0.022, "900 K": 0.24}, "third": {"300 K": 1.5e-05, "600 K": 0.009, "900 K": 0.11}}, "undoped_carriers_of_each_sign_per_cm3": {"300 K": 190000000000000.0, "600 K": 1.2e+17, "900 K": 1.6e+18}, "fermi_level_below_the_valence_band_top_eV": {"300 K": [-0.03, 0.04, 0.21, null], "600 K": [-0.13, 0.0, 0.19, null], "900 K": [-0.2, -0.07, 0.15, null]}, "conductivity_mass_in_electron_masses": {"300 K": [0.26, 0.28, 0.39, null], "600 K": [0.31, 0.32, 0.41, null], "900 K": [0.37, 0.38, 0.44, null]}, "seebeck_mass_in_electron_masses": {"300 K": [0.29, 0.3, 0.41, null], "600 K": [0.33, 0.34, 0.46, null], "900 K": [0.4, 0.41, 0.49, null]}, "highest_power_factor_over_relaxation_time_1e10_W_per_m_K2_s": {"300 K": 3.2, "600 K": 10, "900 K": 19}, "doping_at_that_power_factor_per_cm3": {"300 K": 3e+20, "600 K": 3e+20, "900 K": 3e+20}, "seebeck_coefficient_at_that_power_factor_microvolt_per_K": {"300 K": 45, "600 K": 82, "900 K": 112}, "with_a_coefficient_of_at_least_100_microvolt_per_K": {"highest_power_factor_over_relaxation_time_1e10_W_per_m_K2_s": {"300 K": 2.4, "600 K": 9.7}, "doping_at_that_power_factor_per_cm3": {"300 K": 1e+19, "600 K": 1e+20}, "seebeck_coefficient_at_that_power_factor_microvolt_per_K": {"300 K": 137, "600 K": 101}}, "gap_of_these_bands_eV": 0.54}, "structure": {"cell": {"a": 7.175, "b": 4.211, "c": 7.577, "beta": 107.71}, "sites": [["Ca", "1a", 0, 0, 0], ["Sc", "1f", 0, 0.5, 0.5], ["Sc", "1g", 0.5, 0, 0.5], ["Te", "2m", 0.2457, 0, 0.7289], ["Te", "2n", 0.2647, 0.5, 0.2661]], "relaxed_in": "r²SCAN+rVV10", "starting_structure": "a calculated one, made by putting other elements into a structure from the Materials Project or the Crystallography Open Database and relaxing it with the learned potential PET-OMat"}, "ground_state": {"method": "r²SCAN+rVV10", "program": "dft", "energy_above_hull_meV_per_atom": 19, "magnetic_order": "none"}, "notes_on_the_results": {"notes": ["The bands are r²SCAN's, corrected by a fit to HSE06's own levels at 55 k-points. Near the edges the fit misses a point that is left out of it by about 2 meV, on average.", "The bands have a gap of 0.54 eV, against a gap of 0.19 eV in r²SCAN with spin–orbit coupling. HSE06 was made self-consistent on a thin k-mesh, which can widen a narrow gap by about 0.05 eV.", "Within 0.3 eV of their top, the valence bands have maxima at Γ (one valley) and at Γ (one valley, 0.22 eV lower).", "The undoped crystal's own electrons and holes change the coefficient by 10 μV/K or more up to 10¹⁸ per cm³ at 600 K and up to 10¹⁹ at 900 K, and the second set's often at heavier doping and lower temperature too. Those values hang on the gap, and on giving electrons and holes the same relaxation time.", "A null Seebeck coefficient at one doping is where the Fermi level would lie over 0.5 eV beyond the gap, which wasn't calculated.", "The highest power factor is sought among the dopings of 10¹⁷ to 10²¹ per cm³ that give the coefficient the carriers' own sign, and leave the Fermi level within 0.5 eV of the gap. At 300 and 600 K its coefficient is under 100 μV/K in size, so the carriers' own conduction of heat would leave a poor thermoelectric.", "The remaining notes are on the crystal's structure and ground state.", "In r²SCAN+rVV10, a gap as narrow as this crystal's is often half the real one, or less."]}, "run_times": {"this_property": ["r²SCAN single point, 2 runs (7 atoms): 7 s (48 k-points) and 15 s (180 k-points) on 4 vCPUs (AMD EPYC).", "r²SCAN single point with band energies (7 atoms, 96 k-points, bands at 180 k-points): 13 s on 16 vCPUs (AMD EPYC).", "r²SCAN single point with band energies (7 atoms, 96 k-points, bands at 5 k-points): 11 s on 4 vCPUs (AMD EPYC).", "r²SCAN+SOC single point with band energies, 7 runs (7 atoms, 96 k-points): from 7 s (bands at 10 k-points) to 27 s (bands at 56 k-points) on 16 vCPUs, summing to 2.2 min.", "Gaussian-process model of a hybrid's correction to the bands, 3 runs: 1 s each on 4 vCPUs (AMD EPYC), summing to 3 s.", "HSE06+SOC single point with band energies, 2 runs (7 atoms, 16 k-points, light settings): 99 s (bands at 25 k-points) and 99 s (bands at 20 k-points) on 16 vCPUs (AMD EPYC).", "BoltzTraP2, band interpolation and Boltzmann transport (7 atoms, 6 bands, 311 irreducible k-points): 20 s on 4 vCPUs (AMD EPYC).", "BoltzTraP2, band interpolation and search for valleys (7 atoms, 6 bands, 311 irreducible k-points): 18 s on 4 vCPUs (AMD EPYC).", "Together these used 96 vCPU-minutes."]}}